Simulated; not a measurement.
{"formula": "MgCuSi", "space_group": "P4/nmm", "property": "orbital make-up of the electronic states", "method": {"name": "r²SCAN, with Löwdin's projections of the states", "program": "our DFT code", "known_error": "In our tests on 61 crystals, our DFT code and VASP agreed within 0.05 eV on a centre and 1 point on a share nine times in ten, but another choice of orbitals often changes a share by 10 to 60% of itself, and typically moves a centre by 0.1 eV, or by 0.3 for an early metal's d and 0.7 for a metal's p."}, "notes": ["Our DFT code projects the states on free atoms' orbitals, made orthogonal by Löwdin's method, and our own script averages over energy, so counts and shares are approximate.", "A shell's centre is the mean energy of the middle 80% of its filled states, over all its element's atoms, and its marks are the means around their 10% and 90% points. Its count includes its share of the bonds, so a formally empty shell has one too.", "Energies are from the Fermi level, and states are counted down to −12 eV, or −17 for Si 3p. A shell may have gaps between its marks, so its centre is a mean and needn't be a level. Weight in a distant band can pull a mark far out, and the centre too.", "Densities of states are of both spins, and are converged to about 5%, except beside narrow peaks and in dips. Those at the Fermi level are averaged over about 0.1 eV, so beside a steep edge they take in its tail.", "The rest of the states lies in shells that aren't named, such as most elements' outer s, or in no orbital, as between the atoms. Most metals' empty p shells aren't projected on, so their neighbours' counts and shares take in part of that weight."], "structure": {"origin_choice": 2, "cell": {"a": 3.904, "c": 6.167}, "sites": [["Mg", "2c", 0.25, 0.25, 0.3294], ["Cu", "2a", 0.75, 0.25, 0], ["Si", "2c", 0.25, 0.25, 0.7692]], "relaxed_in": "r²SCAN", "starting_structure": "a calculated one from the Alexandria database"}, "values": {"filled_shells": {"Cu 3d": {"electrons_per_atom": 9.7, "centre_eV": -3.84, "lower_mark_eV": -5.0, "upper_mark_eV": -2.6}, "Si 3p": {"electrons_per_atom": 3.9, "centre_eV": -3.09, "lower_mark_eV": -5.9, "upper_mark_eV": -0.6}}, "states_at_the_fermi_level_per_eV_per_atom": 0.28, "mean_states_per_eV_per_atom_in_ranges_from_the_fermi_level": {"−1.5 to 0 eV": 0.39, "−0.3 to 0 eV": 0.31, "0 to 0.3 eV": 0.25, "0 to 1.5 eV": 0.21}, "shares_at_the_fermi_level_percent": {"Si 3p": 67, "Cu 3d": 14, "the rest": 18}, "states_at_the_fermi_level_per_eV_per_atom_of_its_element": {"Cu 3d": 0.12, "Si 3p": 0.57}}, "ground_state": {"method": "r²SCAN", "program": "our DFT code", "energy_above_hull_meV_per_atom": 38, "magnetic_order": "none"}, "notes_on_the_results": {"notes": ["Within 1.5 eV of the Fermi level the density of states, per eV and atom and averaged over about 0.1 eV, is highest (0.51) at the lower end of that range. Within 1.5 eV of the Fermi level it is lowest (0.18) at +0.70 eV."]}, "run_times": {"this_property": ["Our DFT code, r²SCAN single point with density of states (6 atoms, 486 k-points, 3,179-point k-mesh for the density of states): 23 s on 4 vCPUs (AMD EPYC)."]}}